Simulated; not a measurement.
{"formula": "RbK3Na2As2", "space_group": "P3m1", "property": "orbital make-up of the electronic states", "method": {"name": "r²SCAN+rVV10, with Löwdin's projections of the states", "program": "our DFT code", "known_error": "In our tests on 61 crystals, our DFT code and VASP agreed within 0.05 eV on a centre and 1 point on a share nine times in ten, but another choice of orbitals often changes a share by 10 to 60% of itself, and typically moves a centre by 0.1 eV, or by 0.3 for an early metal's d and 0.7 for a metal's p."}, "notes": ["Our DFT code projects the states on free atoms' orbitals, made orthogonal by Löwdin's method, and our own script averages over energy, so counts and shares are approximate.", "A shell's centre is the mean energy of the middle 80% of its filled states, over all its element's atoms, and its marks are the means around their 10% and 90% points. Its count includes its share of the bonds, so a formally empty shell has one too.", "Energies are from the valence-band top, and states are counted down to −17 eV. A shell may have gaps between its marks, so its centre is a mean and needn't be a level. Weight in a distant band can pull a mark far out, and the centre too.", "The shares of the highest filled and the lowest empty state are means over any states that are degenerate with them. Those within 0.3 eV can differ, since a flatter band nearby can outweigh that state.", "These states are calculated without spin–orbit coupling, which would split Rb 4p."], "caution": "Some of these results are doubtful; see the notes after them.", "values": {"filled_shells": {"Rb 4p": {"electrons_per_atom": 6.0, "centre_eV": -11.95, "lower_mark_eV": -12.0, "upper_mark_eV": -11.9}, "K 3p": {"electrons_per_atom": 6.0, "centre_eV": -14.75, "lower_mark_eV": -14.9, "upper_mark_eV": -14.5}, "As 4s": {"electrons_per_atom": 1.8, "centre_eV": -8.61, "lower_mark_eV": -8.7, "upper_mark_eV": -8.5}, "As 4p": {"electrons_per_atom": 4.8, "centre_eV": -0.5, "lower_mark_eV": -1.2, "upper_mark_eV": -0.1}}, "shares_within_0.3_eV_of_the_valence_band_top_percent": {"As 4p": 92, "the rest": 8}, "shares_within_0.3_eV_of_the_conduction_band_bottom_percent": {"As 4s": 19, "As 4p": 13, "the rest": 68}, "shares_of_the_highest_filled_state_percent": {"As 4p": 95, "the rest": 5}, "shares_of_the_lowest_empty_state_percent": {"As 4s": 23, "the rest": 77}}, "structure": {"cell": {"a": 5.318, "c": 10.624}, "sites": [["Rb", "1a", 0, 0, 0], ["K", "1a", 0, 0, 0.3307], ["K", "1b", "1/3", "2/3", 0.498], ["K", "1b", "1/3", "2/3", 0.8243], ["Na", "1c", "2/3", "1/3", 0.1746], ["Na", "1c", "2/3", "1/3", 0.6577], ["As", "1a", 0, 0, 0.66], ["As", "1b", "1/3", "2/3", 0.1708]], "relaxed_in": "r²SCAN+rVV10", "starting_structure": "a calculated one from the Open Quantum Materials Database"}, "ground_state": {"method": "r²SCAN+rVV10", "program": "our DFT code", "energy_above_hull_meV_per_atom": 3, "magnetic_order": "none"}, "notes_on_the_results": {"notes": ["The highest energy at which Rb 4p holds most of the states is −11.88 eV, and the next band begins 3.05 eV above that. The highest energy at which K 3p holds most of the states is −14.48 eV, and the next band begins 2.45 eV above that.", "The rest of the states lies in shells that aren't named, such as most elements' outer s, or in no orbital, as between the atoms. At the conduction-band bottom it is so large that the named shells are a poor description. Most metals' empty p shells aren't projected on, so their neighbours' counts and shares take in part of that weight.", "The remaining notes are on the crystal's structure and ground state.", "At its size, the gap in r²SCAN+rVV10 is typically 20 to 40% too narrow, by our tests, and can be under half the real one."]}, "run_times": {"this_property": ["Our DFT code, r²SCAN+rVV10 single point with density of states (8 atoms, 147 k-points, 864-point k-mesh for the density of states): 13 s on 16 vCPUs (AMD EPYC)."]}}